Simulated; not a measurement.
{"formula": "MnGeO3", "space_group": "C2/c", "property": "dielectric response", "method": {"name": "r²SCAN+U (U = 1.7 eV on Mn) finite displacements for the vibrations and the Born charges, by forces and Berry phases, and HSE06 perturbation theory for the electronic permittivity, at 0 K, in its magnetic order", "program": "dft", "known_error": "In our tests of this method on magnetic insulators in which HSE06 gave a value, most of them with a U, the electronic permittivity was typically 5% from the measured one (12 crystals, whose mean errors reached 10%), and the static one typically 7% (15, many measured at room temperature, whose mean errors reached 21%)."}, "notes": ["Perturbation theory here doesn't take r²SCAN with spin, so the electronic permittivity is HSE06's, on the same structure.", "The indices and the reflectance, at normal incidence, hold well below the gap and above the vibrations, and the polarisability is by Clausius and Mossotti's relation. A single permittivity is a mean over directions, and the single index and the reflectance follow from the mean electronic permittivity. The principal indices are listed lowest first, and the birefringence is their spread.", "Tensors have x along a and y in the plane of a and b, and a Born tensor is that of the atom at its site's listed position, with a row for each direction of the field. An element's sites are numbered in the structure's order.", "The listed frequencies are harmonic, at Γ and transverse, with each degenerate set given once. Stability away from Γ wasn't calculated.", "The remaining notes are on the crystal's structure and ground state.", "In our tests on oxides of divalent Mn or Ni, the gap in r²SCAN with a U was mostly too narrow, by up to 1.8 eV.", "r²SCAN+U can choose the wrong magnetic order, or give one to a crystal that really has none."], "structure": {"cell": {"a": 9.942, "b": 9.283, "c": 5.272, "beta": 101.61}, "sites": [["Mn", "4e", 0, 0.0955, 0.25], ["Mn", "4e", 0, 0.7239, 0.25], ["Ge", "8f", 0.2018, 0.4082, 0.2823], ["O", "8f", 0.1194, 0.0918, 0.6421], ["O", "8f", 0.1198, 0.2617, 0.1233], ["O", "8f", 0.1434, 0.4376, 0.5807]], "relaxed_in": "r²SCAN+U (U = 1.7 eV on Mn)", "starting_structure": "a calculated one from the Materials Project"}, "values": {"static_permittivity": 9.9, "electronic_permittivity": 3.54, "ionic_permittivity": 6.36, "refractive_index": 1.88, "principal_refractive_indices": [1.865, 1.867, 1.909], "birefringence": 0.045, "reflectance_below_the_gap": 0.093, "electronic_polarisability_Å3_per_formula_unit": 6.52, "static_permittivity_tensor": [[10.9, 0, -0.5], [0, 9.93, 0], [-0.5, 0, 8.88]], "electronic_permittivity_tensor": [[3.53, 0, 0.08], [0, 3.49, 0], [0.08, 0, 3.59]], "born_charges_e": [{"site": "Mn1", "mean": 2.5, "tensor": [[2.44, 0, 0.15], [0, 2.72, 0], [0.15, 0, 2.33]]}, {"site": "Mn2", "mean": 2.5, "tensor": [[2.51, 0, 0.03], [0, 2.35, 0], [0.08, 0, 2.64]]}, {"site": "Ge", "mean": 3.31, "tensor": [[3.3, 0.28, 0.11], [-0.21, 3.09, 0.18], [0.09, -0.1, 3.53]]}, {"site": "O1", "mean": -1.99, "tensor": [[-2.48, -0.02, -0.28], [0.11, -1.76, 0.03], [-0.26, -0.01, -1.72]]}, {"site": "O2", "mean": -1.84, "tensor": [[-1.67, -0.5, -0.3], [-0.43, -1.96, -0.27], [-0.28, -0.16, -1.88]]}, {"site": "O3", "mean": -1.98, "tensor": [[-1.63, -0.1, 0.39], [-0.13, -1.9, -0.57], [0.33, -0.64, -2.42]]}], "infrared_active_frequencies_cm-1": [122, 146, 157, 162, 186, 204, 217, 239, 247, 256, 261, 298, 298, 329, 342, 356, 387, 408, 435, 510, 556, 692, 711, 732, 778, 814, 823], "permittivity_that_each_adds": [0.14, 0.19, 0.23, 0.64, 0.64, 0.82, 0.01, 0.02, 0.33, 0.11, 0.01, 0.0, 0.05, 0.75, 0.82, 0.35, 0.08, 0.17, 0.01, 0.24, 0.05, 0.2, 0.1, 0.29, 0.03, 0.05, 0.06], "other_optical_frequencies_cm-1": [87, 102, 122, 126, 140, 141, 152, 182, 208, 228, 236, 265, 271, 278, 301, 310, 345, 371, 372, 395, 423, 433, 534, 549, 691, 705, 767, 771, 807, 816], "highest_polar_longitudinal_frequency_cm-1": 869}, "measured": ["Measured on MnGeO3 (orthopyroxene (enstatite type), Pbca): refractive index 1.833 (single crystal, at 589 nm, middle principal value).", "Measured on MnGeO3 (orthopyroxene (enstatite type), Pbca): refractive index 1.826 (single crystal, at 589 nm, least principal value)."], "ground_state": {"method": "r²SCAN+U", "program": "dft", "energy_above_hull_meV_per_atom": 0, "magnetic_order": "antiferromagnetic"}, "notes_on_the_results": {"notes": ["Of the 6.36 that the ions add to the mean permittivity, 0.82 comes from the vibration at 204 cm⁻¹ (kinetic energy 55% O and 37% Mn), 0.82 from that at 342 cm⁻¹ (81% O and 17% Ge) and 0.75 from that at 329 cm⁻¹ (78% O and 18% Mn). The lowest vibration that adds 0.1 or more is at 122 cm⁻¹ (80% Mn and 11% Ge), and adds 0.14. The polar vibrations' mean frequency, weighted by what each adds and taken over inverse squares, is 232 cm⁻¹.", "The lowest optical vibration's kinetic energy is 48% Ge, 36% Mn and 16% O, and the highest one's 85% O and 15% Ge.", "The structure's symmetry forbids piezoelectricity.", "For comparison, the crystal was relaxed again and calculated wholly in PBEsol, with a U of 3.9 eV on Mn. Its volume there is 0.3% larger. Its gap on the k-mesh is then 1.36 eV. That gives a mean electronic permittivity of 4.11 and a static one of 10.9, with the lowest vibration at 83 cm⁻¹. That relaxation, and any run in PBEsol with phonons or Berry phases, count in this record's times, but not in its values."]}, "run_times": {"this_property": ["r²SCAN+U finite-difference Γ-point phonons with their ground state (20 atoms, 75 k-points, spin-polarised): 24 min on 16 vCPUs (AMD EPYC).", "r²SCAN+U single point with Berry-phase polarisation, 31 runs (20 atoms, 150 k-points, spin-polarised): 2.0 to 4.1 min each on 16 vCPUs, summing to 93 min.", "HSE06 single point (20 atoms, 24 k-points, spin-polarised): 53 s on 16 vCPUs (Intel Xeon).", "HSE06 DFPT permittivity and Born charges with their ground state (20 atoms, 24 k-points, spin-polarised): 22 min on 32 vCPUs (AMD EPYC).", "PBEsol+U single point (20 atoms, 40 k-points, spin-polarised): 26 s on 4 vCPUs (AMD EPYC).", "PBEsol+U single point (20 atoms, 144 k-points, spin-polarised): 18 s on 16 vCPUs (AMD EPYC).", "PBEsol+U relaxation (20 atoms, 40 k-points, spin-polarised, 5 steps): 15 s on 16 vCPUs (AMD EPYC).", "PBEsol+U single point with band energies, 3 runs (20 atoms, 144 k-points, spin-polarised): from 16 s (bands at 20 k-points) to 37 s (bands at 97 k-points) on 16 vCPUs (AMD EPYC), summing to 74 s.", "PBEsol+U DFPT Γ-point phonons, permittivity and Born charges with their ground state (20 atoms, 75 k-points, further k-points of its own for the field's response, spin-polarised): 3.5 min on 16 vCPUs (AMD EPYC).", "Together these used 45 vCPU-hours."]}}